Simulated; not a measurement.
{"molecule": "LaCl3(OMe2)", "what": "How trichloro(dimethyl ether)lanthanum ionises, takes up an electron and breaks into ions, in the gas", "formula": "C2H6Cl3LaO", "ligands": {"OMe2": "dimethyl ether"}, "about": "Each species is calculated as one molecule in vacuum, in its lowest form found. Molecules are chosen to fill series, and some have never been made.", "series": ["The ions of MCl3(OMe2), in the gas", "The ions of LaCl3L (L neutral), in the gas", "Ions by the loss of Cl from MCl3(OMe2), in the gas", "Ions by the loss of Cl from LaCl3L (L neutral), in the gas", "Ions by the loss of OMe2 from MCl3(OMe2), in the gas", "Ions by the loss of L from LaCl3L (L neutral), in the gas"], "method": {"program": "PySCF 2.15.1, with density fitting. Our own code converges most of its orbitals, by direct minimisation, moves the atoms, and does some of its sums in a faster order.", "structures": "Relaxed in ωB97X-D3(BJ) and def2-TZVP (def2-SVP on C and H past 12 atoms), with core potentials beyond Kr, and with diffuse s and p functions for an anion. Differences of its forces gave the harmonic vibrations. Hirshfeld's charges and spins rest on spherical, spin-restricted Hartree–Fock atoms in their ground configurations, with fractional fillings.", "search": "A neutral's shapes, conformers and spins were searched with the learned potential OrbMol-v2, and then with DFT. Each ion was relaxed in its likely spins, first in def2-SVP, from the neutral's structure, from forms that the potential proposed and, with up to 8 atoms, from stretched and bent ones. It's the lowest form that any start reached, even if its bonds changed. Other isomers weren't searched for, and may lie lower. For LaCl2(OMe2)⁻, a low form with other bonds that the search had passed over was then tried in ωB97M-V. Whatever its spin, such a further form is given only if, with the shared terms, it's over 0.05 eV below the first in ωB97M-V, and below it in another functional too.", "energies": "Differences of single points on those structures, with all electrons and scalar relativity (X2C), in x2c-TZVPPall with diffuse s, p and d functions (on H, x2c-TZVPall with a diffuse s). Each electronic state is the lowest found in ωB97X-D3(BJ), and the other methods start from it. Open shells are unrestricted, and so is a singlet where that was found to lower it. The main method is ωB97M-V, whose VV10 term is added after convergence, and B2GP-PLYP is a double hybrid. Each species has the spin that is lowest in ωB97M-V, unless all three other functionals put another lower. PBE0, and r²SCAN more so, tend to spread a hole or an extra electron too widely, which makes such ions too stable. An anion counts only if it holds its electron, in ωB97M-V and at its own structure, since the energy of one that doesn't depends on the basis.", "CCSD(T)": "On BHandHLYP's determinant of the same state, in x2c-QZVPPall with diffuse s to f functions (on H, x2c-TZVPPall with diffuse s and p). The empty orbitals are cut to the natural ones with fillings over about 10⁻⁴, and MP2 adds the rest. The valence is correlated, with the outer core of groups 1 to 12 and the filled d shell of groups 13 and 14. It isn't extrapolated to a complete basis.", "shared_terms": "Every method's value includes the same spin–orbit shift, from two-component X2C with Boettger's screening, in a split-valence basis, with 30% exact and 70% non-collinear Slater exchange, whose spin part is scaled where a transition metal's spin would otherwise change. In tests that scaling itself lowered a state by up to 0.14 eV (2% of an ionisation energy), and which states had it isn't recorded. The shift can also miss much of a degenerate level's lowering, which matters most in small radicals of heavy metals. Adiabatic values and thresholds are for 0 K, with the same unscaled zero-point energies. Vertical ones have none. An affinity is positive where the anion lies below the neutral.", "neutrals_whose_search_was_refined_in_PBE0-D3(BJ)_in_dft": ["LaCl3(OMe2)", "LaCl3", "Me2O"]}, "checks_against_measurements": ["On 24 measured vertical ionisation energies of transition metals' compounds (d⁰ and d¹⁰ halides and oxides, metallocenes and two carbonyls), ωB97M-V is off by a mean of 0.22 eV (2.3%), which passes the limit of 5% that was set beforehand, as do its trends. It had no case like this one, so this counts as unchecked.", "On 23 measured adiabatic ionisation energies of transition metals' compounds (small oxides, carbonyls, Cp compounds and three monofluorides), ωB97M-V is off by a mean of 0.22 eV (2.9%), which passes the limit of 5% that was set beforehand, as do its trends. It had no case like this one, so this counts as unchecked.", "On 36 measured adiabatic electron affinities of transition metals' compounds (mostly oxides and carbonyls, with only two halides), ωB97M-V is off by a mean of 0.20 eV (9.8%), which passes the limit of 12% that was set beforehand, as do its trends. It had no case like this one, so this counts as unchecked.", "On 14 measured vertical detachment energies (two thirds of them of metal halides' closed-shell anions), ωB97M-V is off by a mean of 0.13 eV (2.7%), but that is too few to judge. It gave no value for 1 more. Its mean signed error is -2.0%, and its largest is 0.22 eV. Its differences between related molecules are 17% off, and 5 of the 5 that are clearly not zero have the right sign. The other methods' mean errors are PBE0-D3(BJ) 11.1% on 14, r²SCAN-D4 15.0% on 14, B2GP-PLYP-D3(BJ) 5.4% on 14, CCSD(T) 1.2% on 14.", "On 16 measured thresholds of dissociative ionisation (of halomethanes, three hydrides and three carbonyls), ωB97M-V is off by a mean of 0.25 eV (2.1%), which passes the limit of 3% that was set beforehand, as do its trends. It had no case like this one, so this counts as unchecked.", "Vertical affinities and the other thresholds have no check of their own."], "check_of_the_search": "120 of these molecules, of up to 25 atoms, were drawn at random and calculated again from other starts, with twice the search. Of 63 main-group ones, 59 kept their ionisation energies and adiabatic affinity within 0.05 eV (about 0.5% of an ionisation energy), and in 1 a value changed by over 0.2 eV or only one search found the ion. Of 57 with a transition metal, 54 kept their ionisation energies and adiabatic affinity within 0.05 eV (about 0.5% of an ionisation energy), and in none a value changed by over 0.2 eV or only one search found the ion.", "check_in_a_second_code": "Psi4 1.11 repeated ωB97M-V's single points for 56 small molecules drawn at random, from its own first guess and with no search for the electronic state. Of 99 adiabatic ionisation energies and affinities, 88 agree within 0.02 eV (about 0.2% of an ionisation energy, or 1% of an affinity), and 9 differ by over 0.1 eV. In 8 of those Psi4's total energies are the higher, as they would be if it stopped in a higher state. The median difference is 0.3 meV. ", "doubts": ["Some of these results are doubtful; see the notes after them."], "ionisation": {"vertical_ionisation_energy": {"eV": {"ωB97M-V": 10.76, "PBE0-D3(BJ)": 10.13, "r²SCAN-D4": 9.8, "B2GP-PLYP-D3(BJ)": 10.48, "CCSD(T)": 10.78}, "agreement": "They agree on its sign, and span 0.98 eV (9% of ωB97M-V's).", "of_which_eV": {"spin–orbit": -0.02}}, "adiabatic_ionisation_energy": {"eV": {"ωB97M-V": 9.59, "PBE0-D3(BJ)": 9.39, "r²SCAN-D4": 9.36, "B2GP-PLYP-D3(BJ)": 9.57, "CCSD(T)": 9.68}, "agreement": "They agree on its sign, and span 0.32 eV (3% of ωB97M-V's).", "of_which_eV": {"zero-point": 0.0, "spin–orbit": 0.01}}, "the_ion's_relaxation_from_the_neutral's_structure_in_ωB97M-V_eV": -1.2, "the_orbital_that_is_emptied_in_ωB97M-V": {"percent_on": {"Cl 3p": 96}, "rms_radius_Å": 2.8, "without_that_electron_it_is_a": "doublet"}}, "attachment": {"adiabatic_electron_affinity": {"eV": {"ωB97M-V": 0.54, "PBE0-D3(BJ)": 0.66, "r²SCAN-D4": 0.72, "B2GP-PLYP-D3(BJ)": 0.61, "CCSD(T)": 0.68}, "agreement": "They agree on its sign, and span 0.18 eV (33% of ωB97M-V's).", "of_which_eV": {"zero-point": 0.01, "spin–orbit": 0.0}}, "anion's_vertical_detachment_energy": {"eV": {"ωB97M-V": 1.08, "PBE0-D3(BJ)": 1.24, "r²SCAN-D4": 1.26, "B2GP-PLYP-D3(BJ)": 1.19, "CCSD(T)": 1.24}, "agreement": "They agree on its sign, and span 0.18 eV (17% of ωB97M-V's).", "of_which_eV": {"spin–orbit": 0.0}}, "the_extra_electron's_orbital_in_the_relaxed_anion_in_ωB97M-V": {"percent_on": {"La 5d": 45, "La 6s": 35, "beyond the free atoms' filled and partly filled shells": 16}, "rms_radius_Å": 2.5, "without_that_electron_it_is_a": "singlet"}, "notes": ["At the neutral's structure, LaCl3(OMe2)⁻ isn't bound in these calculations, so no vertical affinity is given.", "With its dipole of 4.9 D in ωB97M-V, the neutral may hold an electron very weakly at its own structure, farther out than these bases reach."]}, "breaking": {"a_threshold_is": "The least energy that an electron has to bring, for two parts at rest in their lowest forms. An ion can appear later than that, since no barrier or rate of breaking is calculated, and attachment happens only at the molecule's resonances, which aren't calculated either. A negative threshold means that the step gives out energy. To break a bond into neutrals or an ion pair, an electron usually has to excite the molecule first, which can take several eV more than the energy given. Only the breaks that are listed were calculated, and another, such as one within a ligand or the loss of H2 or HX, may need less.", "breaks": [{"parts": [{"species": "LaCl2(OMe2)", "name": "dichloro(dimethyl ether)lanthanum", "spins": {"LaCl2(OMe2)": "doublet", "LaCl2(OMe2)⁺": "singlet", "LaCl2(OMe2)⁻": "singlet"}, "in_ωB97M-V_eV": {"adiabatic ionisation energy": 4.97, "adiabatic electron affinity": 0.66}, "notes": ["In ωB97M-V the form found of LaCl2(OMe2)⁻ lies 0.85 eV above LaCl2(OMe)⁻ and CH3, which were calculated separately, so it's at best metastable, and a loose complex of those would be lower."]}, {"species": "Cl", "name": "chlorine atom", "spins": {"Cl": "doublet", "Cl⁺": "triplet", "Cl⁻": "singlet"}, "in_ωB97M-V_eV": {"adiabatic ionisation energy": 12.99, "adiabatic electron affinity": 3.59}}], "thresholds": [{"bond dissociation energy at 0 K": "LaCl3(OMe2) → LaCl2(OMe2) + Cl", "eV": {"ωB97M-V": 5.65, "PBE0-D3(BJ)": 5.48, "r²SCAN-D4": 5.5, "B2GP-PLYP-D3(BJ)": 5.58, "CCSD(T)": 5.52}, "agreement": "They agree on its sign, and span 0.17 eV (3% of ωB97M-V's).", "of_which_eV": {"zero-point": -0.04, "spin–orbit": -0.04}}, {"dissociative ionisation": "e⁻ + LaCl3(OMe2) → LaCl2(OMe2)⁺ + Cl + 2 e⁻", "eV": {"ωB97M-V": 10.62, "PBE0-D3(BJ)": 10.55, "r²SCAN-D4": 10.57, "B2GP-PLYP-D3(BJ)": 10.63, "CCSD(T)": 10.59}, "agreement": "They agree on its sign, and span 0.08 eV (1% of ωB97M-V's).", "of_which_eV": {"zero-point": -0.02, "spin–orbit": -0.03}, "dissociation_energy_of_LaCl3(OMe2)⁺_into_these_in_ωB97M-V_eV": 1.03}, {"dissociative ionisation": "e⁻ + LaCl3(OMe2) → LaCl2(OMe2) + Cl⁺ + 2 e⁻", "eV": {"ωB97M-V": 18.63, "PBE0-D3(BJ)": 18.45, "r²SCAN-D4": 18.53, "B2GP-PLYP-D3(BJ)": 18.47, "CCSD(T)": 18.42}, "agreement": "They agree on its sign, and span 0.21 eV (1% of ωB97M-V's).", "of_which_eV": {"zero-point": -0.04, "spin–orbit": -0.01}, "dissociation_energy_of_LaCl3(OMe2)⁺_into_these_in_ωB97M-V_eV": 9.04}, {"dissociative attachment": "e⁻ + LaCl3(OMe2) → LaCl2(OMe2)⁻ + Cl", "eV": {"ωB97M-V": 4.99, "PBE0-D3(BJ)": 4.93, "r²SCAN-D4": 4.84, "B2GP-PLYP-D3(BJ)": 4.92, "CCSD(T)": 4.75}, "agreement": "They agree on its sign, and span 0.24 eV (5% of ωB97M-V's).", "of_which_eV": {"zero-point": -0.04, "spin–orbit": -0.06}, "dissociation_energy_of_LaCl3(OMe2)⁻_into_these_in_ωB97M-V_eV": 5.53}, {"dissociative attachment": "e⁻ + LaCl3(OMe2) → LaCl2(OMe2) + Cl⁻", "eV": {"ωB97M-V": 2.06, "PBE0-D3(BJ)": 1.96, "r²SCAN-D4": 1.93, "B2GP-PLYP-D3(BJ)": 2.08, "CCSD(T)": 2.0}, "agreement": "They agree on its sign, and span 0.15 eV (7% of ωB97M-V's).", "of_which_eV": {"zero-point": -0.04, "spin–orbit": 0.0}, "dissociation_energy_of_LaCl3(OMe2)⁻_into_these_in_ωB97M-V_eV": 2.6}, {"ion pair": "e⁻ + LaCl3(OMe2) → LaCl2(OMe2)⁺ + Cl⁻ + e⁻", "eV": {"ωB97M-V": 7.03, "PBE0-D3(BJ)": 7.03, "r²SCAN-D4": 7.0, "B2GP-PLYP-D3(BJ)": 7.12, "CCSD(T)": 7.06}, "agreement": "They agree on its sign, and span 0.12 eV (2% of ωB97M-V's).", "of_which_eV": {"zero-point": -0.02, "spin–orbit": 0.01}}]}, {"parts": [{"species": "LaCl3", "name": "lanthanum trichloride", "spins": {"LaCl3": "singlet", "LaCl3⁺": "doublet", "LaCl3⁻": "doublet"}, "in_ωB97M-V_eV": {"adiabatic ionisation energy": 10.12, "adiabatic electron affinity": 1.35}}, {"species": "Me2O", "name": "dimethyl ether", "spins": {"Me2O": "singlet", "Me2O⁺": "doublet"}, "in_ωB97M-V_eV": {"adiabatic ionisation energy": 9.73}, "notes": ["No form of Me2O⁻ was found that holds its electron and lies less than 1 eV above Me2O, in ωB97X-D3(BJ) and without zero-point energy."]}], "thresholds": [{"bond dissociation energy at 0 K": "LaCl3(OMe2) → LaCl3 + Me2O", "eV": {"ωB97M-V": 1.21, "PBE0-D3(BJ)": 1.16, "r²SCAN-D4": 1.15, "B2GP-PLYP-D3(BJ)": 1.31, "CCSD(T)": 1.25}, "agreement": "They agree on its sign, and span 0.16 eV (13% of ωB97M-V's).", "of_which_eV": {"zero-point": -0.05, "spin–orbit": 0.0}}, {"dissociative ionisation": "e⁻ + LaCl3(OMe2) → LaCl3⁺ + Me2O + 2 e⁻", "eV": {"ωB97M-V": 11.33, "PBE0-D3(BJ)": 11.1, "r²SCAN-D4": 11.02, "B2GP-PLYP-D3(BJ)": 11.42, "CCSD(T)": 11.44}, "agreement": "They agree on its sign, and span 0.42 eV (4% of ωB97M-V's).", "of_which_eV": {"zero-point": -0.04, "spin–orbit": -0.01}, "dissociation_energy_of_LaCl3(OMe2)⁺_into_these_in_ωB97M-V_eV": 1.75}, {"dissociative ionisation": "e⁻ + LaCl3(OMe2) → LaCl3 + Me2O⁺ + 2 e⁻", "eV": {"ωB97M-V": 10.94, "PBE0-D3(BJ)": 10.74, "r²SCAN-D4": 10.61, "B2GP-PLYP-D3(BJ)": 11.13, "CCSD(T)": 11.17}, "agreement": "They agree on its sign, and span 0.56 eV (5% of ωB97M-V's).", "of_which_eV": {"zero-point": -0.15, "spin–orbit": 0.0}, "dissociation_energy_of_LaCl3(OMe2)⁺_into_these_in_ωB97M-V_eV": 1.36}, {"dissociative attachment": "e⁻ + LaCl3(OMe2) → LaCl3⁻ + Me2O", "eV": {"ωB97M-V": -0.14, "PBE0-D3(BJ)": -0.3, "r²SCAN-D4": -0.34, "B2GP-PLYP-D3(BJ)": -0.16, "CCSD(T)": -0.25}, "agreement": "They agree on its sign, and span 0.20 eV (143% of ωB97M-V's).", "of_which_eV": {"zero-point": -0.06, "spin–orbit": 0.01}, "dissociation_energy_of_LaCl3(OMe2)⁻_into_these_in_ωB97M-V_eV": 0.4}, {"ion pair": "e⁻ + LaCl3(OMe2) → LaCl3⁻ + Me2O⁺ + e⁻", "eV": {"ωB97M-V": 9.59, "PBE0-D3(BJ)": 9.29, "r²SCAN-D4": 9.12, "B2GP-PLYP-D3(BJ)": 9.66, "CCSD(T)": 9.67}, "agreement": "They agree on its sign, and span 0.55 eV (6% of ωB97M-V's).", "of_which_eV": {"zero-point": -0.16, "spin–orbit": 0.01}}]}], "notes": ["In ωB97M-V the lowest dissociative ionisation here is e⁻ + LaCl3(OMe2) → LaCl2(OMe2)⁺ + Cl + 2 e⁻, at 10.62 eV. It's the lowest in the other methods too.", "In ωB97M-V the lowest dissociative attachment here is e⁻ + LaCl3(OMe2) → LaCl3⁻ + Me2O, at -0.14 eV. It's the lowest in the other methods too."]}, "structures": [{"species": "LaCl3(OMe2)", "spin": "singlet", "in_ωB97X-D3(BJ)": {"parts": [{"part": "La", "count": 1, "Hirshfeld_charge_e": 0.76}, {"part": "Cl", "count": 3, "distances_Å": {"La–Cl": 2.623}, "Hirshfeld_charge_e": -0.35}, {"part": "OMe2", "count": 1, "distances_Å": {"La–O": 2.472}, "Hirshfeld_charge_e": 0.3}], "angles_degrees": {"Cl–La–Cl": [118, 123], "Cl–La–O": [87, 97, 98]}, "zero_point_energy_eV": 2.31, "atoms_Å": "La 0.000 0.000 0.000; Cl -0.500 0.028 -2.575; Cl 2.506 0.153 0.757; Cl -2.024 0.351 1.632; C 0.860 -3.131 -0.881; O -0.169 -2.462 -0.138; C -1.478 -3.019 -0.330; H 0.643 -3.074 -1.960; H 0.929 -4.180 -0.555; H 1.806 -2.616 -0.659; H -1.487 -4.066 0.012; H -2.173 -2.425 0.281; H -1.760 -2.959 -1.393"}}, {"species": "LaCl3(OMe2)⁺", "spin": "doublet", "⟨S²⟩_in_ωB97M-V": 0.76, "starts_relaxed": {"by the learned potential": 20, "by DFT": 3}, "in_ωB97X-D3(BJ)": {"parts": [{"part": "La", "count": 1, "Hirshfeld_charge_e": 0.96, "Hirshfeld_spin": 0.01}, {"part": "Cl", "count": 1, "distances_Å": {"La–Cl": 2.694}, "Hirshfeld_charge_e": -0.04, "Hirshfeld_spin": 0.49}, {"part": "Cl", "count": 1, "distances_Å": {"La–Cl": 2.717}, "Hirshfeld_charge_e": -0.05, "Hirshfeld_spin": 0.51}, {"part": "Cl", "count": 1, "distances_Å": {"La–Cl": 2.539}, "Hirshfeld_charge_e": -0.26, "Hirshfeld_spin": 0.0}, {"part": "OMe2", "count": 1, "distances_Å": {"La–O": 2.433}, "Hirshfeld_charge_e": 0.39, "Hirshfeld_spin": 0.0}], "angles_degrees": {"Cl–La–Cl": [58, 119, 127], "Cl–La–O": [102, 111, 122]}, "zero_point_energy_eV": 2.309, "atoms_Å": "La 0.000 0.000 0.000; Cl 1.068 1.039 -2.245; Cl 2.419 1.238 -0.020; Cl -2.191 0.933 0.883; C 0.762 -3.128 -1.267; O -0.242 -2.352 -0.573; C -1.480 -3.069 -0.346; H 0.375 -3.440 -2.248; H 1.034 -4.005 -0.662; H 1.642 -2.482 -1.407; H -1.288 -3.944 0.292; H -2.173 -2.381 0.160; H -1.905 -3.382 -1.311"}}, {"species": "LaCl3(OMe2)⁻", "spin": "doublet", "⟨S²⟩_in_ωB97M-V": 0.75, "starts_relaxed": {"by the learned potential": 20, "by DFT": 3}, "in_ωB97X-D3(BJ)": {"parts": [{"part": "La", "count": 1, "Hirshfeld_charge_e": 0.22, "Hirshfeld_spin": 0.86}, {"part": "Cl", "count": 2, "distances_Å": {"La–Cl": 2.709}, "Hirshfeld_charge_e": -0.41, "Hirshfeld_spin": 0.01}, {"part": "Cl", "count": 1, "distances_Å": {"La–Cl": 2.677}, "Hirshfeld_charge_e": -0.43, "Hirshfeld_spin": 0.01}, {"part": "OMe2", "count": 1, "distances_Å": {"La–O": 2.687}, "Hirshfeld_charge_e": 0.03, "Hirshfeld_spin": 0.09}], "angles_degrees": {"Cl–La–Cl": [106, 121], "Cl–La–O": [75, 80, 172]}, "zero_point_energy_eV": 2.298, "atoms_Å": "La 0.000 0.000 0.000; Cl 2.662 -0.270 -0.427; Cl -0.262 2.149 1.575; Cl -1.723 0.360 -2.048; C 0.608 -2.255 -2.660; O 0.271 -2.346 -1.281; C 1.007 -3.358 -0.610; H 1.673 -1.988 -2.776; H -0.026 -1.470 -3.093; H 0.404 -3.218 -3.163; H 0.773 -4.348 -1.046; H 2.090 -3.157 -0.677; H 0.697 -3.337 0.444"}}], "notes_on_the_results": {"doubts": ["In the reference determinant of CCSD(T), LaCl2(OMe2)⁻ is a mixture of spins (⟨S²⟩ is 0.53, against 0.00 for a pure singlet), which makes CCSD(T) less sure."]}, "run_times": ["ωB97X-D3(BJ) relaxations of a neutral species, with its vibrations, and its single points in four functionals and with spin–orbit coupling, and its ions at that structure, its Hartree–Fock orbitals and its dipole in small fields, in PySCF, 2 runs (12 to 13 atoms): 1,041 to 1,684 s each on 8 vCPUs (AMD EPYC).", "CCSD(T) in a quadruple-zeta basis, in PySCF, 6 runs (12 to 13 atoms): 1,027 to 11,203 s each on 32 vCPUs (AMD EPYC, Intel Xeon).", "search over the ions' shapes, conformers and spins, with the learned potential OrbMol-v2, 4 runs (4 to 13 atoms): 17 to 51 s each on 4 vCPUs (AMD EPYC).", "ωB97X-D3(BJ) relaxations of a cation, with its vibrations, and its single points in four functionals and with spin–orbit coupling, in PySCF, 2 runs (12 to 13 atoms): 886 to 1,160 s each on 8 vCPUs (AMD EPYC).", "ωB97X-D3(BJ) relaxations of an anion, with its vibrations, and its single points in four functionals and with spin–orbit coupling, in PySCF, 2 runs (12 to 13 atoms): 1,530 to 1,891 s each on 8 vCPUs (AMD EPYC, Intel Xeon).", "search over shapes, conformers and spins, with the learned potential OrbMol-v2 (12 atoms): 36 s on 4 vCPUs (AMD EPYC).", "CCSD(T) in a quadruple-zeta basis, in PySCF, 5 runs (12 atoms): 534 to 5,995 s each on 16 vCPUs (AMD EPYC, Intel Xeon).", "CCSD(T) in a quadruple-zeta basis, in PySCF, with no result as it ran out of memory: 1,444 s on 16 vCPUs (AMD EPYC).", "ωB97X-D3(BJ) relaxations of an anion, with a single point in ωB97M-V, in PySCF (12 atoms): 914 s on 4 vCPUs (AMD EPYC).", "ωB97X-D3(BJ) relaxations of a neutral species, with its vibrations, and its single points in four functionals and with spin–orbit coupling, and its ions at that structure, its Hartree–Fock orbitals and its dipole in small fields, in PySCF, 3 runs (1 to 9 atoms): 20 to 507 s each on 4 vCPUs (AMD EPYC, Intel Xeon).", "CCSD(T) in a quadruple-zeta basis, in PySCF, 5 runs (1 to 9 atoms): 6 to 179 s each on 4 vCPUs (AMD EPYC).", "ωB97X-D3(BJ) relaxations of a cation, with its vibrations, and its single points in four functionals and with spin–orbit coupling, in PySCF, 3 runs (1 to 9 atoms): 14 to 584 s each on 4 vCPUs (AMD EPYC).", "ωB97X-D3(BJ) relaxations of an anion, with its vibrations, and its single points in four functionals and with spin–orbit coupling, in PySCF, 2 runs (1 to 4 atoms): 13 to 550 s each on 4 vCPUs (AMD EPYC).", "CCSD(T) in a quadruple-zeta basis, in PySCF, 6 runs (4 atoms): 153 to 1,689 s each on 8 vCPUs (AMD EPYC, Intel Xeon).", "ωB97X-D3(BJ) relaxations of an anion, in PySCF (9 atoms): 27 s on 4 vCPUs (AMD EPYC)."]}